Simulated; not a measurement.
{"formula": "Ge4Te3S", "space_group": "P2/c", "property": "spin–orbit splittings at the band edges", "method": {"name": "r²SCAN with spin–orbit coupling", "program": "dft", "known_error": "In our tests on 11 semiconductors with no atom heavier than tellurium, r²SCAN's split-off energies were typically 5% under the measured ones (in Carrier and Wei, arXiv:cond-mat/0403409), while its gaps are usually too narrow, and its spin splittings have had only one test against measurement (Sakano et al., arXiv:1205.3005)."}, "notes": ["The bands, and so the gap, were made self-consistent with spin–orbit coupling, with no atom moved.", "The crystal has an inversion, which with time reversal keeps every level twofold, so no band's spins are split.", "Coordinates of k are in the reciprocal axes of the conventional cell."], "caution": "The crystal's structure or ground state is in some doubt; see the notes after the results.", "structure": {"cell": {"a": 7.114, "b": 8.612, "c": 7.163, "beta": 110.44}, "sites": [["Ge", "4g", 0.2469, 0.1478, 0.4915], ["Ge", "4g", 0.2774, 0.3375, 0.0244], ["Te", "2e", 0, 0.3674, 0.25], ["Te", "2e", 0, 0.8782, 0.25], ["Te", "2f", 0.5, 0.622, 0.25], ["S", "2f", 0.5, 0.1541, 0.25]], "relaxed_in": "r²SCAN+rVV10", "starting_structure": "a calculated one from the Alexandria database"}, "values": {"r²SCAN_gap_without_the_coupling_eV": 0.4, "r²SCAN_gap_with_the_coupling_eV": 0.38, "valence_top_at": "near k = (0.43, 0, −0.39)", "conduction_bottom_at": "Γ", "valence_spin_splitting_meV": 0, "valence_spin_splitting_coefficient_α_eV_Å": 0, "conduction_spin_splitting_meV": 0, "conduction_spin_splitting_coefficient_α_eV_Å": 0}, "ground_state": {"method": "r²SCAN+rVV10", "program": "dft", "energy_above_hull_meV_per_atom": 79, "magnetic_order": "none"}, "notes_on_the_results": {"notes": ["Without the coupling, neither edge is a threefold level that lies clear of the other bands, so no split-off energy is given.", "The remaining notes are on the crystal's structure and ground state.", "In r²SCAN+rVV10, a gap as narrow as this crystal's is often half the real one, or less."]}, "run_times": {"this_property": ["r²SCAN single point (16 atoms, 24 k-points): 7 s on 4 vCPUs (AMD EPYC).", "r²SCAN single point (16 atoms, 120 k-points): 11 s on 16 vCPUs (AMD EPYC).", "r²SCAN single point with band energies, 5 runs (16 atoms, 60 k-points): from 12 s (bands at 30 k-points) to 26 s (bands at 120 k-points) on 16 vCPUs (AMD EPYC), summing to 95 s.", "r²SCAN+SOC single point with band energies (16 atoms, 40 k-points, with a search for the band edges over many further k-points): 32 s on 16 vCPUs (AMD EPYC).", "Together these used 37 vCPU-minutes."]}}